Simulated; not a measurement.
{"formula": "Pb2Y2O7", "space_group": "Fd-3m", "property": "orbital make-up of the electronic states", "method": {"name": "r²SCAN, with Löwdin's projections of the states", "program": "our DFT code", "known_error": "In our tests on 61 crystals, our DFT code and VASP agreed within 0.05 eV on a centre and 1 point on a share nine times in ten, but another choice of orbitals often changes a share by 10 to 60% of itself, and typically moves a centre by 0.1 eV, or by 0.3 for an early metal's d and 0.7 for a metal's p."}, "notes": ["Our DFT code projects the states on free atoms' orbitals, made orthogonal by Löwdin's method, and our own script averages over energy, so counts and shares are approximate.", "A shell's centre is the mean energy of the middle 80% of its filled states, over all its element's atoms, and its marks are the means around their 10% and 90% points. Its count includes its share of the bonds, so a formally empty shell has one too.", "What a shell has below the lowest energy that is counted, as in the 2s bands of N, O and F, is left out, so its count can be short.", "Energies are from the valence-band top, and states are counted down to −12 eV, or −17 for Pb 6s. A shell may have gaps between its marks, so its centre is a mean and needn't be a level. Weight in a distant band can pull a mark far out, and the centre too.", "The shares of the highest filled and the lowest empty state are means over any states that are degenerate with them. Those within 0.3 eV can differ, since a flatter band nearby can outweigh that state.", "The rest of the states lies in shells that aren't named, such as most elements' outer s, or in no orbital, as between the atoms. Most metals' empty p shells aren't projected on, so their neighbours' counts and shares take in part of that weight.", "The d shell of Y is wide enough to take in part of the neighbours' states, so its weight in the filled states can be too high.", "These states are calculated without spin–orbit coupling, which would split Pb 6p.", "The remaining notes are on the crystal's structure and ground state.", "The gap in r²SCAN is typically 20 to 30% too narrow, by our tests."], "structure": {"origin_choice": 2, "cell": {"a": 10.664}, "sites": [["Pb", "16c", 0, 0, 0], ["Y", "16d", 0.5, 0.5, 0.5], ["O", "8b", 0.375, 0.375, 0.375], ["O", "48f", 0.3477, 0.125, 0.125]], "relaxed_in": "r²SCAN", "starting_structure": "a calculated one from the Materials Project"}, "values": {"filled_shells": {"Pb 6s": {"electrons_per_atom": 0.9, "centre_eV": -7.06, "lower_mark_eV": -8.4, "upper_mark_eV": -5.2}, "Pb 6p": {"electrons_per_atom": 0.9, "centre_eV": -3.52, "lower_mark_eV": -4.6, "upper_mark_eV": -1.8}, "Y 4d": {"electrons_per_atom": 1.1, "centre_eV": -2.46, "lower_mark_eV": -4.0, "upper_mark_eV": -1.2}, "O 2p": {"electrons_per_atom": 4.9, "centre_eV": -2.11, "lower_mark_eV": -4.5, "upper_mark_eV": -0.6}}, "shares_within_0.3_eV_of_the_valence_band_top_percent": {"O 2p": 95, "Y 4d": 1, "the rest": 4}, "shares_within_0.3_eV_of_the_conduction_band_bottom_percent": {"O 2p": 40, "Pb 6s": 29, "Y 4d": 1, "the rest": 29}, "shares_of_the_highest_filled_state_percent": {"O 2p": 96, "Y 4d": 1, "the rest": 4}, "shares_of_the_lowest_empty_state_percent": {"O 2p": 36, "Pb 6s": 29, "Y 4d": 1, "the rest": 34}}, "ground_state": {"method": "r²SCAN", "program": "our DFT code", "energy_above_hull_meV_per_atom": 0, "magnetic_order": "none"}, "run_times": {"this_property": ["Our DFT code, r²SCAN single point with density of states (22 atoms, 4×4×4 k-mesh, 9×9×9 k-mesh for the density of states): 12 s on 16 vCPUs (Intel Xeon)."]}}